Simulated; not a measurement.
{"formula": "Na3CeCr2Se6", "space_group": "C2/m", "property": "relaxed structure and formation energy", "method": {"name": "r²SCAN", "program": "dft", "known_error": "On magnetic metals in our tests, it missed measured formation enthalpies by 0.08 eV per atom and volumes by 2% on average. Its competing phases and elements may have used any of our builds. Put on one zero, their energies agreed within 0.13 meV per atom in nine of ten, but about one magnetic run in fifty ended in another state."}, "notes": ["A learned potential took the relaxation's first steps, and DFT finished it. No distortion of lower symmetry was looked for, except any that an order of spins or orbitals brings, so the crystal may be unstable against one.", "The hull is built from a list of measured and predicted phases of these elements, in the same method. Most of those were relaxed by a learned potential and then loosely by DFT, which in a few left the potential's cell as it was.", "In our tests the cohesive energies of 22 transition metals missed by 0.4 eV per atom on average, and a compound carries its elements' errors in proportion.", "The states at the Fermi level are averaged over about 0.1 eV.", "A label such as Na1 counts that element's sites, in the structure's order.", "The formation energy is relative to bcc Na, fcc Ce, antiferromagnetic bcc Cr and trigonal Se.", "Our list of phases has no other structure of this formula, so none was compared.", "r²SCAN leaves the 4f electron of trivalent Ce at the Fermi level, which can make an insulator a metal. A partly filled 4f shell has several states in r²SCAN, and a calculation can end in one that is up to 0.1 eV per atom above the lowest.", "Without a U, r²SCAN can turn an insulating sulfide or selenide with moments into a metal, as r²SCAN did GaV₄S₈ in our tests, though most such metals had no gap in HSE06 either.", "r²SCAN can give a metal moments that are too large, or that the real one lacks, and can choose the wrong order.", "The moment on Ce is the spin alone, without the orbital moment, which opposes the spin and is usually larger."], "caution": "Some of these results are doubtful; see the notes after them.", "structure": {"cell": {"a": 6.786, "b": 11.791, "c": 7.298, "beta": 108.51}, "sites": [["Na", "2a", 0, 0, 0], ["Na", "4g", 0, 0.3409, 0], ["Ce", "2d", 0, 0.5, 0.5], ["Cr", "4h", 0, 0.1678, 0.5], ["Se", "4i", 0.2037, 0, 0.7152], ["Se", "8j", 0.2423, 0.1848, 0.2856]], "relaxed_in": "r²SCAN", "before_relaxation": {"source": "a calculated one from the Alexandria database", "space_group": "C2/m", "cell": {"a": 6.768, "b": 11.736, "c": 7.358, "beta": 108.18}, "sites": [["Na", "2a", 0, 0, 0], ["Na", "4g", 0, 0.3406, 0], ["Ce", "2d", 0, 0.5, 0.5], ["Cr", "4h", 0, 0.1675, 0.5], ["Se", "4i", 0.2065, 0, 0.7127], ["Se", "8j", 0.2452, 0.1826, 0.2872]]}}, "values": {"formation_energy_eV_per_atom": -1.342, "energy_above_hull_meV_per_atom": 54, "cohesive_energy_eV_per_atom": 3.79, "band_gap_eV": 0.0, "states_at_fermi_level_per_eV_per_atom": 0.27, "unenhanced_sommerfeld_coefficient_mJ_per_K2_per_mol_of_atoms": 0.63, "density_g_per_cm3": 4.72, "volume_Å3_per_atom": 23.07, "magnetic_order": "ferromagnetic", "kind_of_order_is_decided_in_this_method": false, "net_moment_μB_per_formula_unit": 7.0, "dimensions_of_bonding": 3, "is_polar": false, "nearest_neighbours_Å": {"Cr–Se": 2.61, "Na–Se": 2.84, "Ce–Se": 2.92}, "neighbours": {"Na1": "6 Se (2 at 2.84 and 4 at 3.10 Å) [NaSe₆ octahedron, angles 78 to 102°]", "Na2": "6 Se (2 at 2.87, 2 at 3.04 and 2 at 3.13 Å) [NaSe₆ octahedron, angles 77 to 104°]", "Ce": "6 Se at 2.92 Å [CeSe₆ octahedron, angles 83 to 97°]", "Cr": "6 Se (4 at 2.61 and 2 at 2.63 Å) [CrSe₆ octahedron, angles 82 to 96°]", "Se1": "2 Cr at 2.63 Å, 3 Na (1 at 2.84 and 2 at 3.04 Å) and 1 Ce at 2.92 Å", "Se2": "2 Cr at 2.61 Å, 3 Na (1 at 2.87, 1 at 3.10 and 1 at 3.13 Å) and 1 Ce at 2.92 Å"}, "shortest_distances_of_other_pairs_Å": {"Na–Na": 3.75, "Cr–Cr": 3.91, "Ce–Cr": 3.92}, "lowest_mixture_of_other_formulas": [{"formula": "NaCrSe2", "space_group": "R-3m", "share_of_atoms": 0.667, "formation_energy_eV_per_atom": -1.105, "structure_is_from": "the Materials Project"}, {"formula": "NaCeSe2", "space_group": "R-3m", "share_of_atoms": 0.333, "formation_energy_eV_per_atom": -1.978, "structure_is_from": "the Materials Project"}], "energy_above_that_mixture_meV_per_atom": 54}, "notes_on_the_results": {"notes": ["Through its 6 Se, each Na shares edges with 6 Na, 2 Ce and 4 Cr, and corners with 2 Ce and 4 Cr. Through its 6 Se, Ce shares edges with 6 Na and 6 Cr, and corners with 6 Na. Through its 6 Se, Cr shares edges with 6 Na, 3 Ce and 3 Cr, and corners with 6 Na.", "The magnetic order is undecided, since the lowest states are too close to rank with confidence.", "Any gap is under 0.05 eV. Its Fermi level lies about 0.1 eV above a gap of about 1.1 eV, with 1 electron between them for every 12 atoms."]}, "run_times": {"relaxation_and_ground_state": ["The learned potential PET-OMat, first guess at the structure, which DFT may not use (12 atoms): 9 s on 4 vCPUs (AMD EPYC).", "r²SCAN single point (12 atoms, 36 k-points, spin-polarised): 6.2 min on 4 vCPUs (Intel Xeon).", "r²SCAN single point, 12 runs (spin-polarised): from 42 s to 7.8 min (both of those: 24 atoms, 96 k-points, light settings) on 16 vCPUs, summing to 37 min.", "r²SCAN relaxation, with its SCF unconverged (12 atoms, 180 k-points, spin-polarised, 2 steps): 7.2 min on 16 vCPUs (Intel Xeon).", "r²SCAN relaxation (12 atoms, 180 k-points, spin-polarised, 6 steps): 30 min on 16 vCPUs (Intel Xeon).", "r²SCAN single point, 11 runs (spin-polarised): from 10 s (12 atoms, 180 k-points, light settings) to 1.9 min (48 atoms, 72 k-points, light settings) on 16 vCPUs, summing to 8.2 min.", "r²SCAN single point with band energies, 2 runs (12 atoms, 360 k-points, spin-polarised): 75 s (bands at 19 k-points) and 97 s (bands at 222 k-points) on 16 vCPUs (Intel Xeon).", "Together these used 23 vCPU-hours."]}}